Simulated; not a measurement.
{"material": "amorphous SiO₂/largely crystalline HfO₂ with an oxide layer of 75% Sn and 25% Sc", "family": "dipole layers between amorphous silica and largely crystalline hafnia", "design": {"dopant": "Sc", "codopant": "Sn", "share": 75}, "added_cations_1e14_per_cm2": {"Sc": 1.81, "Sn": 5.44}, "method": "Learned potentials made this structure. NEP89 quenched the two films, and PET-MAD relaxed them, and then, with every mass set to 25 u, melted the middle of the stack at 5000 K, held it at 3200 K for 4.5 ps, cooled it to 1400 K in 9 ps and then to 100 K, and relaxed it. r²SCAN at 500 eV (PAW, Γ point, dipole correction) then relaxed it for up to 12 steps, towards 0.12 eV/Å. Atoms tagged 0 stayed where the potentials put them, and those tagged 2 moved as one body. The undoped stacks' and crystalline oxides' values were calculated beforehand in the DFT code, with the same PAW files. A threshold shift is the vacuum step of a blank, which is the same stack with a layer of HfO₂, less this stack's.", "check_against_measurements": "This method missed its check: for six elements, differences between mean shifts were 0.32 V off, where 0.25 was allowed and predicting no change gives 0.44. That supports a large change's direction, and not its size. The other quantities are unchecked. Measured with Sc alone, in other stacks: −0.05 V for a whole film of its oxide, with fixed charge taken out (Adachi et al., ECS Transactions 11(4), 157, 2007). No measured shift was compared for Sn.", "limits": "There is no silicon channel, gate metal or fixed charge, and the layer was put at the interface by hand. The potentials have no explicit long-range electrostatics. PET-MAD's energies favour large dipoles more than r²SCAN's do, so it probably exaggerates differences between layers. The slab's free faces can set its gap. The melt's height is fixed by an assumed volume for each oxide, which the added thickness mostly repeats.", "note": "This is one small glass. Its step scatters from glass to glass by 0.6 to 1.2 V, depending on the layer, so only the mean of many is a prediction. A state's shares are as the DFT code divides it among the atoms, and another division would give other shares.", "zero_of_the_shifts": "The blank only adds HfO₂ to HfO₂, which should shift nothing, yet its vacuum step lies 0.26 ± 0.05 V from that of the stack with no layer, for an unknown cause. So the zero of these shifts is unsure by about that much, and those from the blank were mostly more negative than the measured ones. This layer's mean shift is negative from the blank and positive from the stack with no layer, so the calculation doesn't show which way it moves a threshold.", "threshold_shift_of_all_cells_V": {"mean": -0.063, "standard_error": 0.071, "cells": 120, "mean_from_the_stack_with_no_layer": 0.221}, "r2SCAN": {"vacuum_step_hafnia_less_silica_eV": -0.313, "slab_gap_eV": 2.203, "highest_filled_state_shares": {"Si": 0.0, "O": 0.95, "Hf": 0.05, "Sc": 0.0, "Sn": 0.0}, "lowest_empty_state_shares": {"Si": 0.02, "O": 0.58, "Hf": 0.05, "Sc": 0.03, "Sn": 0.32}, "threshold_shift_V": -1.092, "largest_force_left_eV_per_angstrom": 0.087, "dopants": {"Sc": {"effective_coordination_number": 4.81, "oxygen_bond_angstrom": 2.096, "share_of_its_oxygens_on_Si": 0.42, "share_of_its_oxygens_on_Hf": 0.58}, "Sn": {"effective_coordination_number": 5.01, "oxygen_bond_angstrom": 2.029, "share_of_its_oxygens_on_Si": 0.42, "share_of_its_oxygens_on_Hf": 0.62}}, "Si_O_Si_bridges": 42, "oxygens_on_one_Si": 12, "O_O_bonds": 0}, "structure_from_the_learned_potentials": {"cell_angstrom": [10.5, 10.5, 29.0], "elements": "Si O Si O O Si Si O Si O O O O Si O Si O O O O Si O Si O O Si Si Si O O O O Si O O Si O O O Si O O O Si O Si O O O O O O O Si Si O O O O O O O Si Si Si O Si O O Si O O O Hf O O O Hf Hf O Hf O O O O O O O O O O Hf O O O Hf O O O Hf O O O O O Hf O O O Hf O Hf O Hf Hf O Hf O O O O O Hf Hf O Hf Hf O O O Hf O Hf Hf O O Hf O O O Hf O Hf Hf O O Sc O O O O O O Sn O Sn O Sn Sc O O O Sn O Sn O Sn", "tags": "00001100011011111111101000011110101011010100110101001100111000000000110012211121221212212221111111212211222122122122121112221111221221122122211111111111111111111111111", "positions_angstrom": [[4.75, 7.036, 8.589], [2.42, 5.132, 5.843], [0.911, 1.338, 6.108], [9.968, 1.146, 5.339], [4.786, 1.437, 11.576], [7.4, 5.708, 9.275], [4.015, 5.354, 6.221], [6.361, 6.863, 8.799], [9.177, 10.267, 5.772], [7.446, 2.636, 14.628], [4.335, 0.957, 9.034], [8.077, 5.046, 7.942], [10.128, 0.124, 18.258], [3.707, 0.813, 10.494], [6.412, 4.732, 10.126], [9.649, 7.133, 11.047], [2.765, 4.854, 10.448], [9.562, 4.036, 13.483], [2.214, 1.379, 10.54], [2.194, 8.701, 9.315], [1.543, 4.602, 9.395], [4.184, 5.686, 7.83], [3.104, 8.415, 10.63], [8.884, 2.545, 8.054], [4.571, 6.675, 5.433], [6.017, 2.934, 6.196], [1.333, 4.062, 6.437], [6.441, 1.434, 11.414], [0.305, 1.67, 12.282], [8.616, 6.458, 14.485], [3.954, 9.765, 10.973], [9.097, 10.41, 7.412], [0.601, 4.092, 13.79], [2.568, 8.235, 5.452], [2.929, 0.291, 13.547], [8.727, 3.839, 7.08], [10.256, 8.092, 9.866], [6.826, 1.065, 9.87], [7.56, 3.459, 5.991], [8.868, 7.901, 13.76], [10.188, 4.301, 6.443], [6.947, 2.892, 11.794], [1.618, 2.688, 5.602], [0.97, 7.788, 8.805], [1.107, 6.137, 8.984], [0.66, 1.922, 10.716], [4.386, 8.223, 7.529], [1.157, 2.961, 14.881], [6.209, 0.022, 7.448], [10.042, 1.028, 9.887], [0.701, 8.116, 7.27], [10.209, 9.089, 5.251], [0.592, 3.478, 10.168], [3.101, 4.727, 12.024], [6.171, 10.5, 5.818], [0.667, 1.459, 7.708], [8.59, 6.174, 10.275], [4.606, 4.142, 12.056], [4.143, 7.289, 10.081], [5.818, 1.536, 5.356], [7.659, 10.104, 5.242], [1.819, 3.884, 7.958], [4.148, 8.184, 5.906], [5.887, 1.155, 8.557], [1.2, 8.951, 5.966], [4.926, 4.071, 5.803], [9.696, 1.158, 8.298], [5.078, 9.391, 5.316], [6.929, 0.382, 12.523], [6.193, 4.33, 11.676], [1.77, 10.483, 5.978], [5.759, 2.565, 7.766], [5.918, 5.253, 15.24], [4.299, 2.486, 23.334], [0.298, 9.49, 21.746], [1.66, 2.708, 17.788], [1.632, 7.678, 20.075], [0.594, 9.373, 19.545], [6.965, 7.736, 22.231], [6.757, 9.018, 18.018], [4.301, 5.985, 23.333], [3.156, 0.737, 23.756], [9.366, 2.744, 18.866], [5.598, 7.735, 23.703], [6.476, 2.991, 17.651], [0.301, 5.988, 21.745], [5.549, 9.489, 21.747], [3.193, 6.003, 13.08], [0.346, 4.236, 23.7], [8.075, 2.486, 21.942], [8.077, 5.987, 21.94], [7.842, 0.821, 14.379], [3.813, 3.152, 16.161], [9.609, 8.017, 19.561], [1.259, 4.317, 20.06], [0.432, 6.134, 19.595], [8.099, 0.108, 16.302], [4.962, 8.082, 16.138], [8.405, 4.237, 23.753], [8.051, 4.06, 18.303], [5.546, 2.488, 21.747], [3.157, 7.738, 23.755], [8.75, 4.62, 16.307], [4.215, 3.539, 18.72], [0.296, 2.486, 21.743], [9.55, 2.486, 23.33], [3.154, 4.237, 23.758], [10.411, 8.15, 14.396], [5.596, 4.236, 23.703], [9.553, 9.486, 23.334], [10.148, 0.448, 14.845], [9.55, 5.986, 23.331], [0.349, 0.738, 23.702], [3.379, 1.75, 17.475], [1.714, 4.237, 22.23], [2.827, 9.488, 21.943], [9.969, 9.755, 16.568], [5.549, 5.986, 21.746], [6.684, 0.709, 20.127], [6.668, 7.895, 20.175], [6.646, 5.786, 17.935], [8.407, 0.739, 23.758], [4.301, 9.487, 23.332], [6.964, 0.737, 22.232], [0.817, 5.707, 17.504], [5.491, 9.562, 19.577], [5.159, 4.578, 17.124], [1.5, 0.695, 20.077], [2.824, 2.488, 21.945], [2.828, 5.986, 21.943], [0.617, 2.465, 19.53], [5.597, 0.738, 23.705], [1.713, 0.736, 22.228], [7.816, 7.329, 18.722], [9.06, 5.677, 19.014], [8.076, 9.487, 21.95], [1.716, 7.737, 22.229], [1.105, 8.687, 17.463], [8.407, 7.734, 23.757], [0.348, 7.738, 23.701], [6.963, 4.237, 22.229], [6.996, 3.959, 20.066], [4.54, 6.722, 14.626], [5.702, 2.469, 19.616], [1.806, 3.962, 12.673], [5.876, 0.198, 14.898], [4.777, 10.095, 13.238], [7.85, 8.964, 14.406], [5.098, 8.191, 13.467], [4.58, 0.855, 18.799], [3.914, 8.762, 18.647], [2.836, 0.148, 16.448], [8.818, 8.032, 12.158], [3.048, 8.696, 16.868], [2.665, 7.778, 15.006], [6.581, 9.245, 16.075], [0.921, 5.472, 14.749], [9.921, 6.243, 16.145], [2.103, 4.338, 16.437], [2.232, 8.257, 11.943], [8.96, 7.885, 16.871], [6.893, 5.285, 12.742], [1.279, 1.148, 13.945], [0.261, 6.39, 11.997], [7.76, 4.564, 14.408], [3.584, 5.714, 16.464], [1.494, 7.216, 13.428]]}, "structure_after_r2SCAN": {"cell_angstrom": [10.5, 10.5, 29.0], "elements": "Si O Si O O Si Si O Si O O O O Si O Si O O O O Si O Si O O Si Si Si O O O O Si O O Si O O O Si O O O Si O Si O O O O O O O Si Si O O O O O O O Si Si Si O Si O O Si O O O Hf O O O Hf Hf O Hf O O O O O O O O O O Hf O O O Hf O O O Hf O O O O O Hf O O O Hf O Hf O Hf Hf O Hf O O O O O Hf Hf O Hf Hf O O O Hf O Hf Hf O O Hf O O O Hf O Hf Hf O O Sc O O O O O O Sn O Sn O Sn Sc O O O Sn O Sn O Sn", "tags": "00001100011011111111101000011110101011010100110101001100111000000000110012211121221212212221111111212211222122122122121112221111221221122122211111111111111111111111111", "positions_angstrom": [[4.75, 7.036, 8.589], [2.42, 5.132, 5.843], [0.911, 1.338, 6.108], [9.968, 1.146, 5.339], [4.823, 1.409, 11.541], [7.378, 5.693, 9.251], [4.015, 5.354, 6.221], [6.361, 6.863, 8.799], [9.177, 10.267, 5.772], [7.418, 2.636, 14.496], [4.34, 0.958, 9.023], [8.077, 5.046, 7.942], [10.049, 0.044, 18.09], [3.703, 0.822, 10.478], [6.365, 4.687, 10.029], [9.614, 7.142, 10.974], [2.774, 4.825, 10.386], [9.515, 4.01, 13.305], [2.221, 1.407, 10.499], [2.198, 8.704, 9.279], [1.518, 4.598, 9.383], [4.184, 5.686, 7.83], [3.093, 8.417, 10.602], [8.884, 2.545, 8.054], [4.571, 6.675, 5.433], [6.017, 2.934, 6.196], [1.333, 4.062, 6.437], [6.475, 1.428, 11.37], [0.334, 1.662, 12.272], [8.603, 6.442, 14.32], [3.942, 9.765, 10.927], [9.097, 10.41, 7.412], [0.547, 4.042, 13.653], [2.568, 8.235, 5.452], [2.938, 0.325, 13.371], [8.727, 3.839, 7.08], [10.227, 8.11, 9.81], [6.86, 1.061, 9.833], [7.56, 3.459, 5.991], [8.834, 7.907, 13.654], [10.188, 4.301, 6.443], [6.948, 2.899, 11.733], [1.618, 2.688, 5.602], [0.97, 7.788, 8.805], [1.093, 6.138, 8.985], [0.659, 1.922, 10.709], [4.386, 8.223, 7.529], [1.069, 2.937, 14.78], [6.209, 0.022, 7.448], [10.04, 1.024, 9.883], [0.701, 8.116, 7.27], [10.209, 9.089, 5.251], [0.568, 3.479, 10.152], [3.094, 4.688, 11.958], [6.171, 10.5, 5.818], [0.667, 1.459, 7.708], [8.562, 6.158, 10.242], [4.591, 4.089, 11.994], [4.133, 7.284, 10.074], [5.818, 1.536, 5.356], [7.659, 10.104, 5.242], [1.819, 3.884, 7.958], [4.148, 8.184, 5.906], [5.887, 1.155, 8.557], [1.2, 8.951, 5.966], [4.926, 4.071, 5.803], [9.696, 1.158, 8.298], [5.078, 9.391, 5.316], [6.998, 0.369, 12.442], [6.161, 4.312, 11.582], [1.77, 10.483, 5.978], [5.759, 2.565, 7.766], [5.882, 5.237, 15.052], [4.203, 2.391, 23.094], [0.202, 9.395, 21.505], [1.602, 2.66, 17.578], [1.549, 7.579, 19.838], [0.509, 9.276, 19.356], [6.868, 7.641, 21.991], [6.672, 8.941, 17.826], [4.205, 5.89, 23.092], [3.059, 0.642, 23.515], [9.308, 2.656, 18.606], [5.502, 7.64, 23.463], [6.407, 2.926, 17.398], [0.204, 5.893, 21.505], [5.453, 9.394, 21.507], [3.16, 5.993, 12.958], [0.25, 4.141, 23.46], [7.978, 2.391, 21.702], [7.981, 5.892, 21.7], [7.86, 0.833, 14.292], [3.746, 3.097, 15.902], [9.52, 7.918, 19.365], [1.178, 4.219, 19.826], [0.339, 6.036, 19.398], [8.036, 0.086, 16.188], [4.878, 8.111, 15.939], [8.309, 4.141, 23.513], [7.986, 3.968, 18.085], [5.45, 2.392, 21.506], [3.061, 7.642, 23.514], [8.701, 4.594, 16.114], [4.13, 3.448, 18.47], [0.199, 2.39, 21.502], [9.454, 2.39, 23.09], [3.058, 4.142, 23.518], [10.372, 8.158, 14.288], [5.5, 4.14, 23.463], [9.457, 9.39, 23.093], [10.083, 0.428, 14.712], [9.454, 5.89, 23.09], [0.252, 0.642, 23.462], [3.305, 1.714, 17.21], [1.618, 4.142, 21.989], [2.731, 9.392, 21.703], [9.896, 9.694, 16.399], [5.453, 5.891, 21.506], [6.574, 0.613, 19.886], [6.548, 7.8, 19.937], [6.563, 5.714, 17.725], [8.311, 0.643, 23.518], [4.205, 9.392, 23.092], [6.868, 0.641, 21.992], [0.757, 5.652, 17.308], [5.394, 9.477, 19.362], [5.105, 4.513, 16.912], [1.445, 0.603, 19.844], [2.728, 2.392, 21.704], [2.732, 5.89, 21.703], [0.542, 2.367, 19.306], [5.501, 0.643, 23.464], [1.617, 0.641, 21.988], [7.736, 7.246, 18.516], [8.984, 5.593, 18.766], [7.98, 9.392, 21.709], [1.619, 7.641, 21.989], [1.003, 8.587, 17.247], [8.31, 7.639, 23.517], [0.252, 7.643, 23.461], [6.867, 4.141, 21.989], [6.927, 3.841, 19.822], [4.517, 6.713, 14.467], [5.617, 2.371, 19.367], [1.809, 3.921, 12.601], [5.828, 0.214, 14.775], [4.775, 10.091, 13.123], [7.796, 8.947, 14.293], [5.068, 8.176, 13.291], [4.57, 0.768, 18.423], [3.779, 8.742, 18.416], [2.545, 0.153, 16.165], [8.801, 8.065, 12.058], [2.929, 8.702, 16.649], [2.622, 7.768, 14.833], [6.517, 9.245, 15.912], [0.854, 5.451, 14.581], [9.861, 6.213, 15.999], [2.039, 4.313, 16.27], [2.174, 8.266, 11.876], [8.865, 7.829, 16.692], [6.859, 5.319, 12.594], [1.297, 1.09, 13.945], [0.226, 6.372, 11.889], [7.728, 4.558, 14.238], [3.536, 5.667, 16.247], [1.43, 7.177, 13.32]]}, "run_times": ["melt and quench of 2 cells with the learned potential PET-MAD, 64 runs (167 atoms): 2,119 to 5,516 s each on 4 vCPUs (AMD EPYC, Intel Xeon).", "r²SCAN relaxation, 127 runs (167 atoms): 116 to 1,240 s each on 16 vCPUs (AMD EPYC, Intel Xeon).", "HSE06 single point, 4 runs (167 atoms): 439 to 842 s each on 16 vCPUs (AMD EPYC, Intel Xeon)."]}